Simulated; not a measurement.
{"material": "TiMn₂ on ZnO(000-1)", "family": "contacts to zinc oxide and gallium oxide", "design": {"semiconductor": "ZnO", "face": "(000-1)", "contact": "TiMn2"}, "method": "Our DFT code. The contact is strained by up to 7% to fit the semiconductor's face, in up to eight orientations. For each, the learned potential PET-MAD searches where the two crystals end and how their outer atoms lie. Cells are ranked by its interface energy plus its energy for straining 1 nm of the contact. The lowest four, of those within 0.4 J/m² of the lowest, are relaxed in r²SCAN with PAW at 480 eV. Each alternates semiconductor and contact, with no vacuum and two interfaces, which are searched separately. Unless the face is polar, its barrier is the mean of the two. The electrostatic potential in the semiconductor's middle places the bulk's HSE06 band edges against r²SCAN's Fermi level, and the result is the mean over the cells. A cell's k-mesh is shifted to leave out the zone's centre and its other high-symmetry points, so that r²SCAN's narrow gap holds the Fermi level back less. VASP supplied the edges' small steps from the k-mesh to the true extrema, and the valence edge's rise by spin–orbit coupling.", "check_against_measurements": {"summary": "This method failed its comparison with measurements on such contacts. Against published electron barriers of 28 contacts on ZnO and β-Ga₂O₃, it was 0.57 eV off (root mean square), and 0.28 eV too low on average. The difference between two contacts was 0.75 eV off, which is worse than the 0.25 eV of predicting none, as it makes barriers vary with the metal far more than measured ones do. Compounds and interface energies are unchecked. That comparison came before the search was made to favour stoichiometric faces, and a rerun of most of its cases was still worse than predicting none. The calculated gaps of ZnO and β-Ga₂O₃ are only 2.50 and 4.19 eV, against a measured 3.35 (as quoted in Allen's thesis, University of Canterbury, 2008) and 4.88 (as quoted by Mock et al., Physical Review B 96, 245205, 2017), so hole barriers are probably too low. So these values are this method's, and aren't known to be a real contact's.", "properties": {}}, "no_result": "1 of its 1 cells gave no result, as their electrons didn't reach self-consistency, their distances or energies were impossible, or their runs were lost.", "run_times": ["structure search with the learned potential PET-MAD (200 atoms): 844 s on 16 vCPUs (AMD EPYC)."]}